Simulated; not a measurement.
{"formula": "Ba2MgBi2", "space_group": "Cmc2_1", "property": "point defect", "of": {"defect": "interstitial H"}, "method": {"name": "HSE06 supercell at one k-point, with the atoms held where r²SCAN+rVV10 left them after a search in PBEsol, and corrected for its size", "program": "VASP 6.6.1, with our DFT code for the band gap and the permittivities, and pydefect 0.10.1 for the correction", "known_error": "Hydrogen's levels were 0.09 eV from measured ones on average in eight semiconductors."}, "notes": ["Charges from +1 to −1 were calculated, in a supercell of 50 atoms whose images lie 12.9 Å apart. There, at one mean-value k-point, away from Γ, VASP relaxed twelve defect structures with PBEsol, and then, with r²SCAN+rVV10, the best at each charge that the defect held. A relaxation stops, often at its first step in the second functional, once it is predicted to gain under 4 meV more in the first or 8 meV in the second, and that gain is counted. One that runs out of steps may have up to 50 meV left. The size correction (after Kumagai and Oba) uses a static permittivity of 16.1 to 16.4 by axis.", "Only its likeliest places were calculated, so a lower one may have been missed. Only the nearest neighbours are listed, so longer bonds may be left out.", "The remaining notes are on the crystal's structure and ground state.", "The ground state's two gaps alone don't show whether spin–orbit coupling has inverted the bands.", "Without spin–orbit coupling, the gap in r²SCAN+rVV10 of a compound of Pb, Bi or Po can be far wider than the real one, as it is in PbTe and Bi₂Te₃.", "With spin–orbit coupling a gap in r²SCAN+rVV10 is usually too narrow, unless the bands are inverted, so it needn't be nearer the real one than the gap without."], "caution": "Some of these results are doubtful; see the notes after them.", "structure": {"cell": {"a": 4.996, "b": 18.659, "c": 8.538}, "sites": [["Ba", "4a", 0, 0.0325, 0], ["Ba", "4a", 0, 0.205, 0.3254], ["Mg", "4a", 0, 0.4076, 0.148], ["Bi", "4a", 0, 0.1686, 0.7278], ["Bi", "4a", 0, 0.4372, 0.7929]], "relaxed_in": "r²SCAN+rVV10", "starting_structure": "a calculated one from the Open Quantum Materials Database"}, "values": {"host_band_gap_eV": 0.95, "stable_charges": [1, -1], "transition_levels": [{"charges": "+1/-1", "above_valence_band_eV": 0.26, "below_conduction_band_eV": 0.69}]}, "ground_state": {"method": "r²SCAN+rVV10", "program": "our DFT code", "energy_above_hull_meV_per_atom": 0, "magnetic_order": "none"}, "notes_on_the_results": {"notes": ["VASP then ran HSE06 on three of the defect's structures and on the perfect cell, with the atoms held. Those are the states that were stable in r²SCAN or might become so, and the hybrid hasn't tested any other charge. The valence-band top is the perfect cell's highest level, moved by r²SCAN's step from its k-point to the true top, and the gap of 1.0 eV is HSE06's by our DFT code. These values leave out spin–orbit coupling, which narrows the ground state's gap by 0.42 eV.", "As the Fermi level rises through the gap, the defect's charge goes from +1 to −1. (+1/−1) lies 0.26 eV above the valence-band top and 0.69 eV below the conduction-band bottom. It takes more than one electron at once (negative U), and there the charge 0 lies 0.24 eV higher by a hydrogen-like estimate.", "Counting from the valence-band top, the study from r²SCAN+rVV10's energies, in the same gap, has (+1/−1) at 0.26 eV.", "At a charge of +1, it has 1 Bi at 1.92 Å. At a charge of −1, it has 1 Mg at 1.94 Å and 3 Ba at 2.73 to 2.87 Å.", "Another form of this crystal is 3 meV per atom lower, so this one may be unstable to a distortion that this supercell can't hold."]}, "run_times": {"this_property": ["Our DFT code, r²SCAN single point, 2 runs (10 atoms): 17 s (24 k-points) and 34 s (144 k-points) on 4 vCPUs (AMD EPYC).", "Our DFT code, r²SCAN single point with band energies (10 atoms, 60 k-points, bands at 102 k-points): 25 s on 16 vCPUs (AMD EPYC).", "Our DFT code, r²SCAN single point with band energies (10 atoms, 60 k-points, bands at 11 k-points): 23 s on 4 vCPUs (AMD EPYC).", "Our DFT code, HSE06 single point with band energies (10 atoms, 48 k-points, bands at 2 k-points): 2.0 min on 32 vCPUs (AMD EPYC).", "Our DFT code, r²SCAN single point with band energies (10 atoms, 48 k-points, bands at 4 k-points): 14 s on 4 vCPUs (Intel Xeon).", "Our DFT code, r²SCAN DFPT Γ-point phonons, permittivity and Born charges with their ground state (10 atoms, 60 k-points, 540-point k-mesh for the density and further k-points of its own for the field's response): 3.2 min on 16 vCPUs (AMD EPYC).", "pydefect, finite-size charge corrections, 14 runs: 2 to 3 s each on 4 vCPUs, summing to 31 s.", "Its runs, timed or not, include those on the perfect crystal, and the semilocal search for the defect's structures."]}}